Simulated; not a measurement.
{"compound": "Fe(C9H10BN6)2", "formula": "C18H20B2FeN12", "g_per_mol": 481.9, "ligands_with_charges_guessed_from_their_bond_lengths": {"C9H10BN6": "c1cnn([BH-](n2cccn2)n2cccn2)c1, bound by 3 N"}, "crystal": "The start is a measured structure (at 123 K, Ni et al., 2011, doi:10.1107/S1600536811025839; COD 2231141). As it's used here, it's in P4_2/ncm and is made of molecules, with 4 C18H20B2FeN12 in a primitive cell.", "method": "Plane-wave PAW DFT in VASP 6.6.1, at 520 eV, without spin–orbit coupling. rev-vdW-DF2 relaxed the crystal, with its cell and in its starting symmetry unless a mode at Γ proved clearly unstable, and the free molecule. r²SCAN-D4, r²SCAN+rVV10 and, in all but the dearest crystals, PBE0-D4 are single points on those structures. The compound is taken to stay this crystal and to evaporate whole: melting, other crystal forms, the loss of a ligand and decomposition weren't calculated, so a value doesn't show that it can be sublimed. Each molecule is in a cube that keeps it over 9 Å from its images, with a dipole correction. The crystal's k-mesh is 2×1×1 for its energies, in a primitive cell of 7.4×16.9×16.9 Å, and repeats over at least 10.5 Å for its relaxation. PBE0's exact exchange is cut off at 7 Å in both phases. No larger or smaller molecule was tried in the vapour. Every method shares rev-vdW-DF2's harmonic vibrations. The crystal has no thermal expansion or disorder, which overstates the entropy of sublimation and the pressure. The gas is ideal, with one conformer and any mirror image. Above its melting point the real pressure is the liquid's, which is lower. The vibrations come from finite differences, of 0.015 Å in the gas and 0.015 Å in the crystal, in a cell of 424 atoms at one k-point, with Phonopy and no dipole–dipole correction. Imaginary modes count as real, and none as under 8 cm⁻¹.", "known_errors": ["In a check against measurements, rev-vdW-DF2 met our marks for enthalpies and temperatures, but missed our mark for changes between like compounds. They're mostly halides, carbonyls, cyclopentadienyls and β-diketonates, with no amide or alkoxide. Some vibrations, single points and gases' shapes were redone after its first scores.", "On 69 measured crystals the enthalpy's mean error was 13% in rev-vdW-DF2, 13% in r²SCAN-D4, 19% in r²SCAN+rVV10 and 11% in PBE0-D4, with biases of +8%, +3%, +17% and +3%. Part of that is the measurements', as two of one compound differ by 13% on average, in the 39 that have several. In rev-vdW-DF2 the change between 92 like pairs was off by 14 kJ/mol (81% of its mean size), with the right sign in 40 of the 53 changes of 10 kJ/mol or more.", "On 29, the kelvins at which a measured pressure is reached were off by 8%, 12%, 8% and 12%, in that order of methods, and the pressures by a mean 1.0, 1.6, 1.0 and 1.7 powers of ten. For the 16 metal-organics, hypothetical packings included, log10 of the calculated pressure over the measured one averaged +1.2, +1.9, +0.1 and +2.4, and 9 M(acac)3's entropies of sublimation were 12 to 20% too high, which r²SCAN+rVV10's high enthalpies offset.", "Hypothetical packings were off by 24% in 25 enthalpies and 15% in 6 temperatures, in rev-vdW-DF2. The worst temperature, ZrBr4's, was off by -44%.", "A second DFT program, our DFT code, repeated 44 early crystals' static energies on the same structures. It differed by a mean 1.5% in r²SCAN+rVV10, but was always lower in rev-vdW-DF2: by 4 to 7% for compounds with carbon, and by up to 18% for halides.", "In small crystals, 680 eV (six tested) or finer grids (five) moved the static energies by 0.6% at most. Another 3 Å on the least vacuum and the mesh's least repeat (eleven) moved them by up to 0.3%, or 2% in SbI3. A larger cell for the vibrations moved six crystals' entropies by up to 1.6%, and their lowest optical modes by up to 7%, but in 39 whose first cell had forces of over 0.04 eV/Å it moved the entropy by up to 6%, and in 17 of those a low mode by 10 to 58%. ", "For a random 30 early molecules of over 35 atoms, a longer search of the gas's shapes, from another seed, gained at most 0.6 kJ/mol (0.3% of the static energy). "], "spin": {"net_unpaired_electrons": "0", "about": "No other spin of the crystal's own molecule was calculated."}, "sublimation": [{"change": "Fe(C9H10BN6)2, crystal → Fe(C9H10BN6)2, gas", "static_energy_kJ_per_mol": {"rev-vdW-DF2": 140.1, "r²SCAN-D4": 138.3, "r²SCAN+rVV10": 151.9, "PBE0-D4": 138.0, "range": "13.9 kJ/mol, 10% of their mean size"}, "enthalpy_at_298_K_kJ_per_mol": {"rev-vdW-DF2": 136.2, "r²SCAN-D4": 134.5, "r²SCAN+rVV10": 148.0, "PBE0-D4": 134.1, "range": "13.9 kJ/mol, 10% of their mean size"}, "entropy_at_298_K_and_1_bar_J_per_mol_K": 219, "zero_point_change_kJ_per_mol": -2.0}], "vapour_pressure_over_the_crystal": {"°C": [25, 175, 225, 275], "log10_Pa": {"r²SCAN-D4": [-7.1, 0.7, 2.2, 3.5], "r²SCAN+rVV10": [-9.5, -0.9, 0.8, 2.2], "PBE0-D4": [-7.1, 0.7, 2.3, 3.5]}, "K_at_which_it_is_133_Pa_(1_Torr)": {"rev-vdW-DF2": 501, "r²SCAN-D4": 494, "r²SCAN+rVV10": 546, "PBE0-D4": 493, "range": "53 K, 10% of their mean size"}}, "parts_of_the_first_static_energy_kJ_per_mol": {"parting_the_rigid_molecules_in_rev-vdW-DF2": 142.0, "their_relaxing_in_the_gas_in_rev-vdW-DF2": -1.9, "the_D4_term_of_r²SCAN-D4": 102.6, "the_D4_term_of_PBE0-D4": 163.9}, "in_rev-vdW-DF2": {"mean_bonds_Å": {"measured": {"Fe–N": 1.977}, "relaxed_crystal": {"Fe–N": 1.942}, "gas": {"Fe–N": 1.938}}, "crystal": {"density_g_per_cm3": 1.525, "short_contacts_between_molecules_Å": {"C···H": 2.66, "B···H": 2.87, "H···H": 2.16}, "lowest_optical_modes_at_Γ_cm-1": "7 7 18 23 38 39 39 41 43 44 44 49", "space_group": "P4_2/ncm", "hall_symbol": "P 4n 2ab -1n", "cell_Å_and_degrees": [16.888, 16.888, 7.358, 90.0, 90.0, 90.0], "fractional_sites": "Fe 0.2500 0.7500 0.7500; N 0.3880 0.7836 0.9672; N 0.3692 0.8692 0.6982; N 0.3385 0.7249 0.9082; N 0.3189 0.8189 0.6100; C 0.4346 0.6707 0.0805; C 0.3885 0.8885 0.4027; C 0.4466 0.7519 0.0707; C 0.4115 0.9115 0.5757; C 0.3661 0.6564 0.9770; C 0.3302 0.8302 0.4307; B 0.3690 0.8690 0.9075; H 0.4696 0.6280 0.1561; H 0.4104 0.9104 0.2737; H 0.4919 0.7894 0.1307; H 0.4547 0.9547 0.6216; H 0.3350 0.6013 0.9510; H 0.2964 0.7964 0.3318; H 0.4162 0.9162 0.9666"}, "gas": {"Fe(C9H10BN6)2": {"search": "The learned potential OrbMol-v2 relaxed 8 shaken starts, with any groups turned, and no other isomer tried. DFT relaxed the shape that it has in the crystal's start, and the potential's lowest. They ended within 0.3 kJ/mol.", "ligand_atoms_at_bonding_distance": "Fe has 6 N", "dipole_D": 0.0, "symmetry_within_0.3_Å": {"symmetry_number": 6}, "lowest_modes_cm-1": "51 60 60 68 68 71 71 120 152 154 157 184", "structure_Å": "Fe 0.000 0.000 0.000; N -2.321 -1.683 -0.205; N -2.265 -0.176 1.760; N -0.807 -2.178 1.693; N 2.265 0.176 -1.760; N 2.321 1.683 0.205; N 0.807 2.178 -1.693; N -1.394 -0.984 -0.920; N -1.332 0.670 1.237; N 0.268 -1.527 1.163; N 1.332 -0.670 -1.237; N 1.394 0.984 0.920; N -0.268 1.527 -1.163; C -2.822 -1.976 -2.351; C -2.682 1.833 2.617; C 1.003 -3.227 2.445; C 2.682 -1.833 -2.617; C 2.822 1.976 2.351; C -1.003 3.227 -2.445; C -3.191 -2.288 -1.049; C -3.088 0.504 2.594; C -0.387 -3.206 2.469; C 3.088 -0.504 -2.594; C 3.191 2.288 1.049; C 0.387 3.206 -2.469; C -1.690 -1.155 -2.221; C -1.577 1.890 1.751; C 1.368 -2.156 1.614; C 1.577 -1.890 -1.751; C 1.690 1.155 2.221; C -1.368 2.156 -1.614; B -2.214 -1.657 1.333; B 2.214 1.657 -1.333; H -3.305 -2.296 -3.268; H -3.122 2.647 3.181; H 1.660 -3.920 2.958; H 3.122 -2.647 -3.181; H 3.305 2.296 3.268; H -1.660 3.920 -2.958; H -4.004 -2.894 -0.659; H -3.898 -0.007 3.106; H -1.105 -3.842 2.977; H 3.898 0.007 -3.107; H 4.004 2.894 0.659; H 1.105 3.842 -2.977; H -1.077 -0.683 -2.984; H -0.951 2.732 1.471; H 2.353 -1.805 1.317; H 0.951 -2.732 -1.471; H 1.077 0.683 2.984; H -2.353 1.805 -1.317; H -3.084 -2.309 1.857; H 3.084 2.309 -1.857"}}}, "run_times": ["r²SCAN single point on a molecule, to choose its spin, in VASP (53 atoms): 131 s on 16 vCPUs (AMD EPYC).", "rev-vdW-DF2 relaxation of a crystal and its cell in VASP (212 atoms): 2,017 s on 32 vCPUs (Intel Xeon).", "rev-vdW-DF2 force constants of a crystal by finite differences in VASP, 12 runs (424 atoms): 4,263 to 11,584 s each on 32 vCPUs (AMD EPYC, Intel Xeon).", "phonons and free energies from the force constants, in Phonopy (212 atoms): 7 s on 4 vCPUs (AMD EPYC).", "single points on a crystal, up to r²SCAN+rVV10, in VASP (212 atoms): 702 s on 32 vCPUs (AMD EPYC).", "single points on a crystal, up to PBE0, in VASP (212 atoms): 6,524 s on 32 vCPUs (AMD EPYC).", "rev-vdW-DF2 single point on a molecule in its crystal's shape, in VASP (53 atoms): 229 s on 16 vCPUs (AMD EPYC).", "a search of a molecule's shapes, with the learned potential OrbMol-v2 (53 atoms): 57 s on 8 vCPUs (AMD EPYC).", "rev-vdW-DF2 relaxation of a molecule in VASP, 2 runs (53 atoms): 720 to 1,251 s each on 16 vCPUs (AMD EPYC, Intel Xeon).", "rev-vdW-DF2 force constants of a molecule by finite differences in VASP, 2 runs (53 atoms): 1,879 to 2,129 s each on 16 vCPUs (AMD EPYC, Intel Xeon).", "single points on a molecule, up to r²SCAN+rVV10, in VASP (53 atoms): 793 s on 16 vCPUs (Intel Xeon).", "single points on a molecule, up to PBE0, in VASP (53 atoms): 523 s on 16 vCPUs (AMD EPYC)."]}